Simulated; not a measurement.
{"formula": "TiV6Al2", "space_group": "C2/m", "property": "plasma frequency and Fermi velocity", "method": {"name": "r²SCAN", "program": "The DFT code and BoltzTraP2 26.3.1", "known_error": "In our tests on 28 metals, its plasma frequencies missed the measured ones by 13% in the median and were mostly too high, most of all in the magnets Fe and FeSn, at 1.7 and 2.6 times the measured."}, "notes": ["BoltzTraP2 interpolated the bands from 1606 irreducible k-points. The sums over the Fermi surface are at 300 K, without spin–orbit coupling. The plasma frequency is Drude's, unscreened. All electrons are taken to have one mean free path λ, which isn't calculated. Correlations that make electrons heavier are left out.", "These are the figures of the magnetic order that is given, and can change much with that order.", "The remaining notes are on the crystal's structure and ground state.", "r²SCAN can give a metal moments that are too large, or that the real one lacks, and can choose the wrong order.", "r²SCAN's large moments on V made several metals' volumes over 5% too large in our tests."], "structure": {"cell": {"a": 12.581, "b": 4.364, "c": 5.156, "beta": 112.31}, "sites": [["Ti", "2a", 0, 0, 0], ["V", "4i", 0.2328, 0, 0.1329], ["V", "4i", 0.3388, 0, 0.6796], ["V", "4i", 0.4471, 0, 0.2274], ["Al", "4i", 0.1177, 0, 0.571]], "relaxed_in": "r²SCAN", "starting_structure": "a calculated one from the Alexandria database"}, "values": {"plasma_frequency_eV": 1.49, "rms_fermi_velocity_1e5_m_per_s": 1.54, "resistivity_times_mean_free_path_1e-16_ohm_m2": 37.4, "lowest_plasma_frequency_eV": 1.41, "highest_plasma_frequency_eV": 1.58, "resistivity_times_mean_free_path_along_best_axis_1e-16_ohm_m2": 33.4, "resistivity_times_mean_free_path_along_worst_axis_1e-16_ohm_m2": 47.3}, "ground_state": {"method": "r²SCAN", "program": "dft", "energy_above_hull_meV_per_atom": 79, "magnetic_order": "antiferromagnetic"}, "notes_on_the_results": {"notes": ["The plasma frequency is 1.58 eV at 18° from c, 1.48 along b and 1.41 at 18° from the normal to the bc plane, with a root mean square of 1.49. On their own k-mesh, these sums have 0.52 states per eV and atom at the Fermi level.", "The resistivity times λ is 33.4 × 10⁻¹⁶ Ω m² along b, 34.3 at 9° from c and 47.3 at 9° from the normal to the bc plane, with a harmonic mean of 37.4."]}, "run_times": {"this_property": ["r²SCAN single point with band energies, 11 runs (18 atoms, 336 k-points, spin-polarised): from 39 s (bands at 86 k-points) to 1.8 min (bands at 320 k-points) on 16 vCPUs (AMD EPYC), summing to 13 min.", "BoltzTraP2, band interpolation and Boltzmann transport, 4 runs (18 atoms, 28 bands): from 6 s (86 irreducible k-points) to 17 s (1,606 irreducible k-points) on 4 vCPUs (AMD EPYC), summing to 36 s.", "Together these used 3.4 vCPU-hours."]}}